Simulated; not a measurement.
{"formula": "Rb3DyHo2O6", "space_group": "C2/m", "property": "Bader charges", "method": {"name": "r²SCAN, with Bader's analysis of the density", "program": "our DFT code", "known_error": "In our tests on ten compounds of lanthanides with 4f in the core, our DFT code's charge on the lanthanide was 0.03 to 0.08 e higher than VASP's, and no other element's differed by more."}, "notes": ["A Bader charge is not an oxidation state: in a salt it's usually smaller, and in an alloy it also counts how the atoms share the space.", "Our own script averages the atoms' charges, and gives any maximum of the density on a bond between two like atoms of a non-metal or metalloid to those atoms.", "The remaining notes are on the crystal's structure and ground state.", "Dy and Ho are calculated as trivalent, with their 4f electrons held in the core, so those moments and levels are left out. Their PAW files are pslibrary's, regenerated with an added f projector that was set by agreement with VASP.", "The gap in r²SCAN is usually too narrow, but the 4f levels that are left out, above all Pr's and Tb's, can really lie inside a wide gap, and make the real one narrower still."], "values": {"mean_charges_e": {"Rb": 0.81, "Dy": 2.12, "Ho": 2.12, "O": -1.46}, "mean_basin_volumes_Å3": {"Rb": 22.7, "Dy": 13.9, "Ho": 13.5, "O": 15.6}}, "structure": {"cell": {"a": 5.998, "b": 10.389, "c": 6.804, "beta": 107.09}, "sites": [["Rb", "2a", 0, 0, 0], ["Rb", "4g", 0, 0.3333, 0], ["Dy", "2d", 0, 0.5, 0.5], ["Ho", "4h", 0, 0.1667, 0.5], ["O", "4i", 0.2236, 0, 0.6752], ["O", "8j", 0.2258, 0.3326, 0.6752]], "relaxed_in": "r²SCAN", "starting_structure": "a calculated one from the Alexandria database"}, "ground_state": {"method": "r²SCAN", "program": "our DFT code", "energy_above_hull_meV_per_atom": 2, "magnetic_order_without_4f_moments": "none"}, "run_times": {"this_property": ["Our DFT code, r²SCAN single point with Bader charges (12 atoms, 200 k-points): 30 s on 4 vCPUs (Intel Xeon)."]}}